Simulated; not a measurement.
{"formula": "K3(B12H12)I", "space_group": "R-3m", "property": "infrared spectrum", "method": {"name": "r²SCAN, from the harmonic vibrations at Γ and the Born charges", "program": "dft", "known_error": "In our tests of r²SCAN on 200 measured infrared and Raman lines of 41 crystals, half of the frequencies were within 1.6% and nine in ten within 7%, soft ones worst, but no intensity was compared with a measurement."}, "notes": ["By symmetry, the optical modes are 8A1g + 12Eg, seen in Raman spectra alone; 10A2u + 15Eu, seen in infrared spectra alone; and 5A1u + 4A2g, seen in neither.", "Only a few kinds of bond are examined in naming a mode's motion, so it may also stretch others.", "The lines are at their harmonic, transverse frequencies, and a negative one is imaginary. Stability away from Γ wasn't calculated. Intensities are areas, averaged over directions and for a mole of the formula as it's written. A relative one has the largest as 100, and is null where symmetry forbids the line. Brackets give the direction of the field that is absorbed. Only the main shares of the kinetic energy are given.", "Harmonic stretches of bonds to H lie several per cent above the real ones.", "The values leave out spin–orbit coupling.", "The remaining notes are on the crystal's structure and ground state.", "The gap in r²SCAN is typically 20 to 30% too narrow, by our tests.", "With spin–orbit coupling a gap in r²SCAN is usually too narrow, so it needn't be nearer the real one than the gap without."], "caution": "Some of these results are doubtful; see the notes after them.", "structure": {"cell": {"a": 10.193, "c": 11.193}, "sites": [["K", "9d", 0.5, 0, 0.5], ["B", "18h", 0.0579, 0.9421, 0.3801], ["B", "18h", 0.0939, 0.9061, 0.5285], ["H", "18h", 0.0989, 0.9011, 0.2951], ["H", "18h", 0.1605, 0.8395, 0.55], ["I", "3a", 0, 0, 0]], "relaxed_in": "r²SCAN", "starting_structure": "a measured one from the Crystallography Open Database"}, "values": {"infrared_active_lines": 25, "strongest_line_cm-1": 2546, "its_intensity_km_per_mol": 2207, "total_intensity_km_per_mol": 4792, "highest_polar_longitudinal_frequency_cm-1": 2600, "lines": [{"frequency_cm-1": -42, "symmetry": "A2g", "relative_intensity": null, "raman_active": false, "kinetic_energy": "B 80%, H 20%", "motion": "turns B₁₂H₁₂ groups"}, {"frequency_cm-1": 40, "symmetry": "Eu (⊥ c)", "relative_intensity": 3, "raman_active": false, "kinetic_energy": "K 92%"}, {"frequency_cm-1": 43, "symmetry": "A1u", "relative_intensity": null, "raman_active": false, "kinetic_energy": "K 100%"}, {"frequency_cm-1": 58, "symmetry": "A2u (∥ c)", "relative_intensity": 0, "raman_active": false, "kinetic_energy": "I 49%, K 36%"}, {"frequency_cm-1": 61, "symmetry": "Eu (⊥ c)", "relative_intensity": 3, "raman_active": false, "kinetic_energy": "K 64%, I 33%"}, {"frequency_cm-1": 69, "symmetry": "A2u (∥ c)", "relative_intensity": 7, "raman_active": false, "kinetic_energy": "K 52%, B 44%"}, {"frequency_cm-1": 71, "symmetry": "Eu (⊥ c)", "relative_intensity": 7, "raman_active": false, "kinetic_energy": "B 49%, K 32%"}, {"frequency_cm-1": 121, "symmetry": "A2u (∥ c)", "relative_intensity": 0, "raman_active": false, "kinetic_energy": "K 81%, I 18%"}, {"frequency_cm-1": 124, "symmetry": "Eg", "relative_intensity": null, "raman_active": true, "kinetic_energy": "B 80%, H 20%", "motion": "turns B₁₂H₁₂ groups"}, {"frequency_cm-1": 125, "symmetry": "Eu (⊥ c)", "relative_intensity": 4, "raman_active": false, "kinetic_energy": "K 81%, I 19%"}, {"frequency_cm-1": 542, "symmetry": "Eu (⊥ c)", "relative_intensity": 0, "raman_active": false, "kinetic_energy": "B 86%", "motion": "stretches B–B antisymmetrically"}, {"frequency_cm-1": 550, "symmetry": "A1u", "relative_intensity": null, "raman_active": false, "kinetic_energy": "B 87%", "motion": "stretches B–B antisymmetrically"}, {"frequency_cm-1": 554, "symmetry": "Eu (⊥ c)", "relative_intensity": 0, "raman_active": false, "kinetic_energy": "B 86%", "motion": "stretches B–B antisymmetrically"}, {"frequency_cm-1": 589, "symmetry": "A1g", "relative_intensity": null, "raman_active": true, "kinetic_energy": "B 90%", "motion": "stretches B–B antisymmetrically"}, {"frequency_cm-1": 594, "symmetry": "Eg", "relative_intensity": null, "raman_active": true, "kinetic_energy": "B 88%", "motion": "stretches B–B antisymmetrically"}, {"frequency_cm-1": 597, "symmetry": "Eg", "relative_intensity": null, "raman_active": true, "kinetic_energy": "B 90%", "motion": "stretches B–B antisymmetrically"}, {"frequency_cm-1": 686, "symmetry": "Eg", "relative_intensity": null, "raman_active": true, "kinetic_energy": "B 71%, H 29%", "motion": "stretches B–B antisymmetrically"}, {"frequency_cm-1": 691, "symmetry": "A1g", "relative_intensity": null, "raman_active": true, "kinetic_energy": "B 70%, H 30%", "motion": "stretches B–B antisymmetrically"}, {"frequency_cm-1": 693, "symmetry": "A2g", "relative_intensity": null, "raman_active": false, "kinetic_energy": "B 72%, H 28%", "motion": "stretches B–B antisymmetrically"}, {"frequency_cm-1": 727, "symmetry": "Eu (⊥ c)", "relative_intensity": 2, "raman_active": false, "kinetic_energy": "B 55%, H 45%", "motion": "stretches B–B"}, {"frequency_cm-1": 728, "symmetry": "A2u (∥ c)", "relative_intensity": 2, "raman_active": false, "kinetic_energy": "B 51%, H 49%"}, {"frequency_cm-1": 760, "symmetry": "A2u (∥ c)", "relative_intensity": 0, "raman_active": false, "kinetic_energy": "H 58%, B 42%", "motion": "bends B₁₂H₁₂ groups"}, {"frequency_cm-1": 765, "symmetry": "A1g", "relative_intensity": null, "raman_active": true, "kinetic_energy": "B 85%", "motion": "stretches B–B symmetrically"}, {"frequency_cm-1": 768, "symmetry": "A1u", "relative_intensity": null, "raman_active": false, "kinetic_energy": "B 53%, H 47%"}, {"frequency_cm-1": 771, "symmetry": "Eu (⊥ c)", "relative_intensity": 0, "raman_active": false, "kinetic_energy": "B 74%, H 26%", "motion": "stretches B–B antisymmetrically"}, {"frequency_cm-1": 773, "symmetry": "A2u (∥ c)", "relative_intensity": 0, "raman_active": false, "kinetic_energy": "B 90%", "motion": "stretches B–B"}, {"frequency_cm-1": 779, "symmetry": "Eg", "relative_intensity": null, "raman_active": true, "kinetic_energy": "H 60%, B 40%", "motion": "bends B₁₂H₁₂ groups"}, {"frequency_cm-1": 780, "symmetry": "Eu (⊥ c)", "relative_intensity": 0, "raman_active": false, "kinetic_energy": "B 66%, H 34%", "motion": "stretches B–B antisymmetrically"}, {"frequency_cm-1": 789, "symmetry": "A1g", "relative_intensity": null, "raman_active": true, "kinetic_energy": "H 60%, B 40%", "motion": "bends B₁₂H₁₂ groups"}, {"frequency_cm-1": 793, "symmetry": "Eg", "relative_intensity": null, "raman_active": true, "kinetic_energy": "H 59%, B 41%", "motion": "bends B₁₂H₁₂ groups"}, {"frequency_cm-1": 876, "symmetry": "A2u (∥ c)", "relative_intensity": 0, "raman_active": false, "kinetic_energy": "B 61%, H 39%", "motion": "stretches B–B antisymmetrically"}, {"frequency_cm-1": 894, "symmetry": "A1u", "relative_intensity": null, "raman_active": false, "kinetic_energy": "H 53%, B 47%"}, {"frequency_cm-1": 895, "symmetry": "Eu (⊥ c)", "relative_intensity": 0, "raman_active": false, "kinetic_energy": "B 54%, H 46%"}, {"frequency_cm-1": 950, "symmetry": "Eu (⊥ c)", "relative_intensity": 0, "raman_active": false, "kinetic_energy": "H 85%", "motion": "bends B₁₂H₁₂ groups"}, {"frequency_cm-1": 951, "symmetry": "A1g", "relative_intensity": null, "raman_active": true, "kinetic_energy": "H 67%, B 33%", "motion": "bends B₁₂H₁₂ groups"}, {"frequency_cm-1": 953, "symmetry": "Eg", "relative_intensity": null, "raman_active": true, "kinetic_energy": "H 69%, B 31%", "motion": "bends B₁₂H₁₂ groups"}, {"frequency_cm-1": 962, "symmetry": "A1g", "relative_intensity": null, "raman_active": true, "kinetic_energy": "B 64%, H 36%", "motion": "stretches B–B"}, {"frequency_cm-1": 963, "symmetry": "Eg", "relative_intensity": null, "raman_active": true, "kinetic_energy": "H 53%, B 47%", "motion": "bends B₁₂H₁₂ groups"}, {"frequency_cm-1": 969, "symmetry": "Eg", "relative_intensity": null, "raman_active": true, "kinetic_energy": "B 59%, H 41%", "motion": "stretches B–B"}, {"frequency_cm-1": 971, "symmetry": "Eu (⊥ c)", "relative_intensity": 0, "raman_active": false, "kinetic_energy": "H 86%", "motion": "bends B₁₂H₁₂ groups"}, {"frequency_cm-1": 973, "symmetry": "A2g", "relative_intensity": null, "raman_active": false, "kinetic_energy": "H 74%, B 26%", "motion": "bends B₁₂H₁₂ groups"}, {"frequency_cm-1": 990, "symmetry": "Eg", "relative_intensity": null, "raman_active": true, "kinetic_energy": "H 65%, B 35%", "motion": "bends B₁₂H₁₂ groups"}, {"frequency_cm-1": 993, "symmetry": "A1u", "relative_intensity": null, "raman_active": false, "kinetic_energy": "H 87%", "motion": "bends B₁₂H₁₂ groups"}, {"frequency_cm-1": 994, "symmetry": "A2g", "relative_intensity": null, "raman_active": false, "kinetic_energy": "H 78%, B 22%", "motion": "bends B₁₂H₁₂ groups"}, {"frequency_cm-1": 1074, "symmetry": "A2u (∥ c)", "relative_intensity": 4, "raman_active": false, "kinetic_energy": "H 54%, B 46%"}, {"frequency_cm-1": 1095, "symmetry": "Eu (⊥ c)", "relative_intensity": 8, "raman_active": false, "kinetic_energy": "H 58%, B 42%", "motion": "bends B₁₂H₁₂ groups"}, {"frequency_cm-1": 2535, "symmetry": "A2u (∥ c)", "relative_intensity": 0, "raman_active": false, "kinetic_energy": "H 91%", "motion": "stretches B–H"}, {"frequency_cm-1": 2540, "symmetry": "Eg", "relative_intensity": null, "raman_active": true, "kinetic_energy": "H 91%", "motion": "stretches B–H"}, {"frequency_cm-1": 2546, "symmetry": "Eu (⊥ c)", "relative_intensity": 100, "raman_active": false, "kinetic_energy": "H 91%", "motion": "stretches B–H"}, {"frequency_cm-1": 2549, "symmetry": "A1g", "relative_intensity": null, "raman_active": true, "kinetic_energy": "H 91%", "motion": "stretches B–H"}, {"frequency_cm-1": 2579, "symmetry": "Eu (⊥ c)", "relative_intensity": 21, "raman_active": false, "kinetic_energy": "H 91%", "motion": "stretches B–H"}, {"frequency_cm-1": 2587, "symmetry": "Eg", "relative_intensity": null, "raman_active": true, "kinetic_energy": "H 91%", "motion": "stretches B–H"}, {"frequency_cm-1": 2587, "symmetry": "A2u (∥ c)", "relative_intensity": 56, "raman_active": false, "kinetic_energy": "H 91%", "motion": "stretches B–H"}, {"frequency_cm-1": 2606, "symmetry": "A1g", "relative_intensity": null, "raman_active": true, "kinetic_energy": "H 91%", "motion": "stretches B–H"}]}, "ground_state": {"method": "r²SCAN", "program": "dft", "energy_above_hull_meV_per_atom": 6, "magnetic_order": "none"}, "notes_on_the_results": {"notes": ["The Born charges, as means over directions and each element's atoms, are 1.28 for K, 0.05 for B, −0.27 for H and −1.14 for I. A line's dipole needn't follow from the mean Born charges, since their principal values run from −0.62 to −0.09 for H.", "The lowest vibration at Γ, at 42i cm⁻¹, is too near zero to tell whether the crystal would distort."]}, "run_times": {"this_property": ["r²SCAN DFPT Γ-point phonons, permittivity and Born charges with their ground state (28 atoms, 32 k-points, further k-points of its own for the field's response): 50 s on 16 vCPUs (AMD EPYC)."]}}